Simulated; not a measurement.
{"series": "Loss of X from MoX4 as a radical, in the gas", "what_changes": "the ligand X", "about": "These values are gathered from the members' own records, and the series may have further members that aren't given here. A pair of members is compared in the methods that have both. The methods disagree on it if two put it in opposite orders, each by more than any stated margin, and it's otherwise too close to tell if one is within that margin. Signs are counted likewise. A percentage is null where the mean size is within the margin. Agreement between methods doesn't show that they're right.", "quantities": [{"quantity": "the reaction's enthalpy at 298 K, in kJ/mol", "methods_and_checks": ["Single points, in Gaussian bases, on PBE0-D3(BJ) structures, with shared vibrational and spin–orbit terms. CCSD(T) is in a triple-zeta basis, with MP2's correction to quadruple zeta. A member may never have been made. The check that follows covers only the members that are marked as within it. On 30 measured transition metals' bond enthalpies (nearly all to F, Cl or methyl, and none of them to Zr or Hf), ωB97M-V is off by a mean of 18 kJ/mol (4.8%), and passes the marks that were set beforehand."], "members": [{"member": "MoH4 (X = H)", "ωB97M-V": 243.3, "PBE0-D3(BJ)": 233.8, "r²SCAN-D4": 247.3, "ωB97M(2)": 241.4, "CCSD(T)": 243.9}, {"member": "MoEt4 (X = Et)", "note": "It's within the check.", "ωB97M-V": 244.4, "PBE0-D3(BJ)": 238.7, "r²SCAN-D4": 233.8, "ωB97M(2)": 250.2, "CCSD(T)": 248.6}, {"member": "MoF4 (X = F)", "note": "It's within the check.", "ωB97M-V": 435.5, "PBE0-D3(BJ)": 430.4, "r²SCAN-D4": 455.9, "ωB97M(2)": 437.8, "CCSD(T)": 426.5}, {"member": "MoCl4 (X = Cl)", "note": "It's within the check.", "ωB97M-V": 322.0, "PBE0-D3(BJ)": 333.4, "r²SCAN-D4": 355.9, "ωB97M(2)": 331.5, "CCSD(T)": 319.0}, {"member": "MoBr4 (X = Br)", "note": "It's within the check.", "ωB97M-V": 254.9, "PBE0-D3(BJ)": 278.6, "r²SCAN-D4": 301.0, "ωB97M(2)": 282.0, "CCSD(T)": 270.9}, {"member": "MoI4 (X = I)", "note": "It's within the check. ωB97M-V's reaction energy is 27 kJ/mol below CCSD(T)'s 251 (both electronic), so the main value is unsure.", "ωB97M-V": 190.9, "PBE0-D3(BJ)": 221.4, "r²SCAN-D4": 237.3, "ωB97M(2)": 232.5, "CCSD(T)": 218.2}, {"member": "Mo(NH2)4 (X = NH2, amido)", "ωB97M-V": 296.9, "PBE0-D3(BJ)": 281.5, "r²SCAN-D4": 278.6, "ωB97M(2)": 311.1, "CCSD(T)": 293.2}, {"member": "Mo(NMe2)4 (X = NMe2, dimethylamido)", "ωB97M-V": 292.1, "PBE0-D3(BJ)": 272.7, "r²SCAN-D4": 268.5, "ωB97M(2)": 315.8, "CCSD(T)": 302.1}, {"member": "Mo(NEtMe)4 (X = NEtMe, ethylmethylamido)", "ωB97M-V": 275.5, "PBE0-D3(BJ)": 259.0, "r²SCAN-D4": 254.6, "ωB97M(2)": 302.8}, {"member": "Mo(NEt2)4 (X = NEt2, diethylamido)", "ωB97M-V": 264.8, "PBE0-D3(BJ)": 250.6, "r²SCAN-D4": 245.3, "ωB97M(2)": 295.9}, {"member": "Mo(OH)4 (X = OH, hydroxo)", "ωB97M-V": 349.8, "PBE0-D3(BJ)": 342.7, "r²SCAN-D4": 358.1, "ωB97M(2)": 354.3, "CCSD(T)": 345.9}, {"member": "Mo(OMe)4 (X = OMe, methoxo)", "note": "The methods disagree on the spin of Mo(OMe)4: the triplet is lower in PBE0-D3(BJ) and r²SCAN-D4. Every value is for the singlet.", "ωB97M-V": 306.9, "PBE0-D3(BJ)": 285.6, "r²SCAN-D4": 303.7, "ωB97M(2)": 330.8, "CCSD(T)": 319.2}, {"member": "Mo(OEt)4 (X = OEt, ethoxo)", "ωB97M-V": 309.1, "PBE0-D3(BJ)": 297.6, "r²SCAN-D4": 310.9, "ωB97M(2)": 324.7}, {"member": "Mo(OiPr)4 (X = OiPr, isopropoxo)", "note": "The methods disagree on the spin of Mo(OiPr)4: the singlet is lower in ωB97M(2). Every value is for the triplet.", "ωB97M-V": 322.5, "PBE0-D3(BJ)": 310.7, "r²SCAN-D4": 324.7, "ωB97M(2)": 337.4}, {"member": "Mo(OtBu)4 (X = OtBu, tert-butoxo)", "note": "The methods disagree on the spin of Mo(OtBu)4: the triplet is lower in PBE0-D3(BJ) and r²SCAN-D4. Every value is for the singlet.", "ωB97M-V": 319.6, "PBE0-D3(BJ)": 298.5, "r²SCAN-D4": 316.3, "ωB97M(2)": 345.5}], "agreement": {"margin": 4.0, "all methods": {"on_each_member's_sign": {"agree": 15, "disagree": 0}, "on_each_pair's_order": {"agree": 89, "disagree": 10, "too_close_to_tell": 6}}, "PBE0-D3(BJ) against ωB97M-V": {"on_each_member's_sign": {"agree": 15, "disagree": 0}, "on_each_pair's_order": {"agree": 95, "disagree": 3, "too_close_to_tell": 7}, "mean_difference": -6.2, "mean_absolute_difference_as_percent_of_the_mean_size": 5.1, "mean_absolute_difference_in_changes_between_members_as_percent_of_their_mean_size": 26.9}, "r²SCAN-D4 against ωB97M-V": {"on_each_member's_sign": {"agree": 15, "disagree": 0}, "on_each_pair's_order": {"agree": 92, "disagree": 4, "too_close_to_tell": 9}, "mean_difference": 4.25, "mean_absolute_difference_as_percent_of_the_mean_size": 5.9, "mean_absolute_difference_in_changes_between_members_as_percent_of_their_mean_size": 42.7}, "ωB97M(2) against ωB97M-V": {"on_each_member's_sign": {"agree": 15, "disagree": 0}, "on_each_pair's_order": {"agree": 98, "disagree": 1, "too_close_to_tell": 6}, "mean_difference": 17.7, "mean_absolute_difference_as_percent_of_the_mean_size": 6.1, "mean_absolute_difference_in_changes_between_members_as_percent_of_their_mean_size": 23.2}, "CCSD(T) against ωB97M-V": {"on_each_member's_sign": {"agree": 10, "disagree": 0}, "on_each_pair's_order": {"agree": 42, "disagree": 1, "too_close_to_tell": 2}, "mean_difference": 5.08, "mean_absolute_difference_as_percent_of_the_mean_size": 3.1, "mean_absolute_difference_in_changes_between_members_as_percent_of_their_mean_size": 16.8}}}, {"quantity": "the length of the bond that breaks, in Å", "methods_and_checks": ["Relaxed in PBE0-D3(BJ), in the DFT code. On 33 measured gas-phase bond lengths, PBE0-D3(BJ) is off by a mean of 0.009 Å (0.5%), and passes the marks that were set beforehand."], "members": [{"member": "MoH4 (X = H)", "PBE0-D3(BJ)": 1.687}, {"member": "MoEt4 (X = Et)", "PBE0-D3(BJ)": 2.097}, {"member": "MoF4 (X = F)", "PBE0-D3(BJ)": 1.848}, {"member": "MoCl4 (X = Cl)", "PBE0-D3(BJ)": 2.228}, {"member": "MoBr4 (X = Br)", "PBE0-D3(BJ)": 2.37}, {"member": "MoI4 (X = I)", "PBE0-D3(BJ)": 2.567}, {"member": "Mo(NH2)4 (X = NH2, amido)", "PBE0-D3(BJ)": 1.925}, {"member": "Mo(NMe2)4 (X = NMe2, dimethylamido)", "PBE0-D3(BJ)": 1.934}, {"member": "Mo(NEtMe)4 (X = NEtMe, ethylmethylamido)", "PBE0-D3(BJ)": 1.934}, {"member": "Mo(NEt2)4 (X = NEt2, diethylamido)", "PBE0-D3(BJ)": 1.936}, {"member": "Mo(OH)4 (X = OH, hydroxo)", "PBE0-D3(BJ)": 1.933}, {"member": "Mo(OMe)4 (X = OMe, methoxo)", "PBE0-D3(BJ)": 1.856}, {"member": "Mo(OEt)4 (X = OEt, ethoxo)", "PBE0-D3(BJ)": 1.939}, {"member": "Mo(OiPr)4 (X = OiPr, isopropoxo)", "PBE0-D3(BJ)": 1.925}, {"member": "Mo(OtBu)4 (X = OtBu, tert-butoxo)", "PBE0-D3(BJ)": 1.855}]}]}